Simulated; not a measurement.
{"property": "formation energy and charge levels of a defect in a 2D semiconductor or insulator", "host": "monolayer ZrSe₂ (1T)", "formula": "ZrSe2", "defect": "Hf on a site of Se", "symbol": "Hf_Se", "series": ["Atoms on a site of Se, in monolayer ZrSe₂, with what is put in changing", "Monolayers with Hf on the site of an anion, with the host changing"], "method": "Plane-wave PAW DFT in our DFT code, on a free-standing monolayer that repeats only in its plane, with no symmetry and no vibrations. r²SCAN+rVV10 made 108 rough relaxations in a cell of 36 sites at one k-point, from different sites, remade bonds, random moves and net spins, and from the lowest neutral shapes among 120 relaxations in a learned potential. The search had no starts from the learned potential PET-MAD. In 3,051 other cases its starts gave a neutral form over 0.1 eV (4% of a typical gap) below the other first starts' in 1.0%, and such a form of another defect in 2.4%. That test covered only neutral states. r²SCAN+rVV10 relaxed the lowest few at each charge in the main cell of 108 sites at Γ, and HSE06, which has no dispersion here, relaxed the lowest few of those, and each charge's shape at the next. r²SCAN+rVV10 also tried HSE06's lowest. rev-vdW-DF2 relaxed only r²SCAN+rVV10's lowest, or failing that HSE06's. Each of these three functionals has its own lattice, which is held. Forces were brought under 0.025 eV/Å. The charges from −2 to +2 were tried. The screened hybrid is a single point on HSE06's structure. It is r²SCAN with a share of exact exchange that follows the sheet's calculated screening, from 7% at short range to 100% at long range. Spin–orbit coupling is only in the values that name it, which are single points with any moment along the normal. Each listed charge's lowest state in the main cell was tested by our DFT code's search for lower electronic states. A charged cell is corrected to a lone defect by our own form of the dielectric-slab correction (after Komsa and others, Phys. Rev. X 4, 031044), with r²SCAN+rVV10's static polarisabilities and the far atoms' potentials. The large cell has 192 sites.", "lab_check_and_known_error": "This kind missed its lab check for levels, sites and ionisation energies, and passed it for the type of doping. The levels were measured by tunnelling in Mo and W dichalcogenides on substrates, while these sheets are free, and are themselves uncertain by 0.1 to 0.35 eV. With spin–orbit shifts added, HSE06's one-electron levels missed 21 measured depths by 0.30 eV on average (14% of the gap, against a mark of 10%), mostly by being shallower, and ordered 87% of clearly different pairs rightly. Its charge transition levels missed 12 by 0.29 eV (15%), the screened hybrid's by 0.27 (14%), and both ordered only 55% rightly. HSE06 had the measured type of doping in 24 of 26 cases, and the site, shape or spin in 10 of 14, some of them measured on thicker crystals, and two hosts' ionisation energies missed by 3% on average. Before doubtful measurements were set aside those were 25 of 29, 10 of 15 and, for three hosts, 6%. No formation energy was checked against a measurement. In r²SCAN+rVV10, and mostly in Mo and W dichalcogenides, a cell about twice as large moved formation energies and levels by 0.02 eV on average (under 1% of the mean energy or gap), though a shallow carrier's can move by 0.2. In that functional VASP repeated 49 formation energies to 0.02 eV on average (0.7% of their mean size), and 99 levels to under 0.01 eV (0.3% of the gap). In 59 cases from across this kind, a search with three times the starts found an HSE06 state that was over 0.1 eV lower (4% of a typical gap) at 10 of 195 charges, by up to 0.85 eV, though at none in a Mo or W dichalcogenide.", "definitions": "A defect counts as named while its guests stay near their sites and no other atom leaves its own by most of a bond. Other defects of the same atoms, such as swaps, weren't searched in full. Charge transition levels are thermodynamic, between the lowest shapes and spins found at each charge, and include the weakly screened energy of charging a sheet in vacuum. Of the band gaps, only the screened hybrid's and G₀W₀'s have that energy too, so a level just beyond another method's edge (a negative depth) can be inside a free sheet's gap. The screened hybrid's depths can be a few tenths of an eV too large, as its gap is mostly wider than G₀W₀'s and lacks spin–orbit coupling. A substrate or a dielectric would narrow the gap, and make donors and acceptors shallower. A carrier spreads over the cell if its mean weight on the outer half of the atoms is over 60% of that on all. A charge that is only such a carrier isn't counted, and a method that doesn't hold a charge has no value for its levels. A defect that is positive at mid-gap acts as a donor, and one that is negative as an acceptor, while a neutral one may still be a deep trap. There two charges are given where a level lies within 0.1 eV, and a neutral defect's spread carrier counts as given up. The screening length is 2π times the in-plane polarisability. One-electron levels are Kohn–Sham eigenvalues above that method's valence band, aligned by the far atoms with no charge correction. They're among the ten bands on either side of the last filled one, less those that spread over the cell. Without spin or spin–orbit coupling each holds two electrons. HSE06's solid reservoirs have r²SCAN+rVV10's cells, which are scaled to its own minimum unless they hold layers, chains or molecules. In a limit that is rich in one of the host's elements, the monolayer sets the other's, and no further compound is considered. A method in which the monolayer is unstable against its elements has no such limits. Heights count from the bent sheet, and nearest atoms are in Å from the defect's middle, with z along the normal. Moments are Hirshfeld's. A small v is a vacancy.", "notes": ["In HSE06 neutral Hf_Se is metastable, since the neutral vacancy and a neutral adatom of Hf far from it, each from its own search, are together 0.47 eV lower. No barrier between them was calculated.", "Hf_Se(+2) has another spin within 0.05 eV in HSE06, so its spin is undecided.", "Hf_Se(0) is counted, in r²SCAN+rVV10 and the runs that start from it, with a net spin of 2 μB.", "Hf_Se(0) has another spin within 0.05 eV in HSE06, so its spin is undecided.", "At the charge +2 the atoms ended as another defect than HSE06's, or didn't settle, in rev-vdW-DF2, so those values are left out.", "At the charge +1 the atoms ended as another defect than HSE06's, or didn't settle, in rev-vdW-DF2, so those values are left out.", "The charge +3 wasn't tried, and may be stable too."], "host_values": {"lattice_constants_Å": {"HSE06": [3.792], "r²SCAN+rVV10": [3.793], "rev-vdW-DF2": [3.777]}, "bonds_in_HSE06_Å": {"Zr–Se": [2.69]}, "band_gap_eV": {"HSE06": 1.21, "screened hybrid": 1.82, "r²SCAN+rVV10": 0.84, "rev-vdW-DF2": 0.46, "r²SCAN+rVV10 with spin–orbit coupling": 0.69, "G₀W₀ from r²SCAN, on HSE06's structure": 1.74}, "valence_band_from_the_vacuum_eV": {"HSE06": -6.18, "screened hybrid": -6.5, "r²SCAN+rVV10": -5.99, "rev-vdW-DF2": -5.76, "r²SCAN+rVV10 with spin–orbit coupling": -5.83}, "static_screening_length_in_r²SCAN+rVV10_Å": 169.1, "carriers_trapped_by_the_perfect_sheet": {"about": "In the same cells and methods, the sheet with no defect was searched for a pair of holes or of electrons that traps itself, from joined atoms and broken bonds, and in HSE06 for a single carrier, from a few distortions. A positive depth means that they are lower trapped than in the band, and a negative one that the state is metastable. No barrier to trapping was calculated, and none of this was checked against a measurement.", "states": [{"carriers": "two holes", "structure_in_HSE06": "Of the host's atoms, these have drawn together: Se–Se from 3.79 to 2.39 Å. Of the host's atoms, these have drawn apart: Se–Zr from 2.69 to 3.69 Å (×2). The sheet bends by 0.3 Å across the cell.", "transition": "(+2/0)", "above_the_valence_band_eV": {"HSE06": -0.48, "screened hybrid": -0.25, "r²SCAN+rVV10": -0.73}}]}, "formation_energy_eV_per_formula_unit": {"HSE06": -4.71, "r²SCAN+rVV10": -4.49, "rev-vdW-DF2": -3.9}}, "formation_energy_when_neutral_eV": {"caution": "Some of these results are doubtful; see the notes after them.", "from hcp Hf and solid Se (P3_121)": {"HSE06": 4.67, "r²SCAN+rVV10": 4.68, "rev-vdW-DF2": 3.93, "r²SCAN+rVV10 in the large cell": 4.82}, "on the two limits": "They are lower bounds, since a guest's own compounds with the host's elements may form first, which can raise them by several eV.", "Zr-rich, with Hf from hcp Hf": {"HSE06": 2.31, "r²SCAN+rVV10": 2.43, "rev-vdW-DF2": 1.98}, "Se-rich, with Hf from hcp Hf": {"HSE06": 4.67, "r²SCAN+rVV10": 4.68, "rev-vdW-DF2": 3.93}, "notes_on_the_results": {"caution": ["The defect overlaps its images, so this value depends on the cell's size. In r²SCAN+rVV10 it moves by +0.35 eV from Γ to the zone's boundary. In r²SCAN+rVV10, rev-vdW-DF2 and r²SCAN+rVV10 in the large cell a carrier spreads over the cell, unlike in HSE06. At the charge 0, r²SCAN+rVV10 has another shape or spin than HSE06, and rev-vdW-DF2 starts from that."]}}, "charge_with_the_Fermi_level_at_mid_gap": {"HSE06": "+2", "screened hybrid": "+2", "r²SCAN+rVV10": "+2 or +1"}, "charges_stable_within_the_gap": {"HSE06": [2, 1, 0], "screened hybrid": [2, 1, 0, -1]}, "charge_transition_levels": [{"transition": "(+2/+1)", "caution": "Some of these results are doubtful; see the notes after them.", "from_the_vacuum_eV": {"HSE06": -5.38, "screened hybrid": -5.4, "r²SCAN+rVV10": -5.54, "r²SCAN+rVV10 with spin–orbit coupling": -5.54, "r²SCAN+rVV10 in the large cell": -5.54}, "above_the_valence_band_eV": {"HSE06": 0.8, "screened hybrid": 1.1, "r²SCAN+rVV10": 0.45, "r²SCAN+rVV10 with spin–orbit coupling": 0.3, "r²SCAN+rVV10 in the large cell": 0.45}, "below_the_conduction_band_eV": {"HSE06": 0.4, "screened hybrid": 0.73, "r²SCAN+rVV10": 0.39, "r²SCAN+rVV10 with spin–orbit coupling": 0.39, "r²SCAN+rVV10 in the large cell": 0.39}, "notes_on_the_results": {"caution": ["A carrier spreads over the cell, so this is a shallow, band-like level whose depth is mostly set by the cell's size, above all in the screened hybrid. In r²SCAN+rVV10 it moves by +0.01 eV from Γ to the zone's boundary. At the charge +1 the same atoms were 0.5 eV lower as another defect, in r²SCAN+rVV10's rough search, which isn't counted."]}}, {"transition": "(+1/0)", "caution": "Some of these results are doubtful; see the notes after them.", "from_the_vacuum_eV": {"HSE06": -5.16, "screened hybrid": -5.16, "r²SCAN+rVV10": -5.17, "r²SCAN+rVV10 with spin–orbit coupling": -5.17, "r²SCAN+rVV10 in the large cell": -5.21}, "above_the_valence_band_eV": {"HSE06": 1.02, "screened hybrid": 1.34, "r²SCAN+rVV10": 0.82, "r²SCAN+rVV10 with spin–orbit coupling": 0.67, "r²SCAN+rVV10 in the large cell": 0.78}, "below_the_conduction_band_eV": {"HSE06": 0.19, "screened hybrid": 0.48, "r²SCAN+rVV10": 0.02, "r²SCAN+rVV10 with spin–orbit coupling": 0.02, "r²SCAN+rVV10 in the large cell": 0.06}, "notes_on_the_results": {"caution": ["A carrier spreads over the cell at one of the two charges, so this value depends on the cell's size. In r²SCAN+rVV10 it moves by +0.03 eV from Γ to the zone's boundary. At the charge 0, r²SCAN+rVV10 has another shape or spin than HSE06, and rev-vdW-DF2 starts from that. At the charge +1 the same atoms were 0.5 eV lower as another defect, in r²SCAN+rVV10's rough search, which isn't counted."]}}, {"transition": "(0/-1)", "caution": "Some of these results are doubtful; see the notes after them.", "from_the_vacuum_eV": {"HSE06": -4.87, "screened hybrid": -4.99}, "above_the_valence_band_eV": {"HSE06": 1.31, "screened hybrid": 1.51}, "below_the_conduction_band_eV": {"HSE06": -0.1, "screened hybrid": 0.31}, "notes_on_the_results": {"caution": ["At the charge 0, r²SCAN+rVV10 has another shape or spin than HSE06, and rev-vdW-DF2 starts from that."]}}, {"transition": "(-1/-2)", "from_the_vacuum_eV": {"HSE06": -4.64, "screened hybrid": -4.66}, "above_the_valence_band_eV": {"HSE06": 1.54, "screened hybrid": 1.84}, "below_the_conduction_band_eV": {"HSE06": -0.33, "screened hybrid": -0.02}}], "agreement_of_the_methods": "HSE06, r²SCAN+rVV10 and rev-vdW-DF2 agree on the sign of the formation energy from the elements, and span 0.75 eV, or 16% of the largest. HSE06, screened hybrid and r²SCAN+rVV10 agree on its charge at mid-gap, though a level lies close to there. From the vacuum, the 3 functionals' (+2/+1) levels span 0.16 eV, or 13% of HSE06's gap. From the vacuum, the 3 functionals' (+1/0) levels span 0.01 eV, or 1% of HSE06's gap. From the vacuum, the 2 functionals' (0/-1) levels span 0.12 eV, or 10% of HSE06's gap. From the vacuum, the 2 functionals' (-1/-2) levels span 0.02 eV, or 2% of HSE06's gap.", "states": [{"charge": 2, "method": "HSE06", "net_spin_μB": 0, "structure": "One Zr lies 1.29 Å along the normal and 0.55 Å sideways from a site of Zr, with 4 Se at 2.57 (×2), 2.61 and 2.63 Å, 1 Hf at 2.99 Å and 3 Zr at 3.61, 3.66 and 4.09 Å. From it, that site's other neighbours are 1 Se at 4.18 Å. One Hf lies 1.15 Å from the sheet's middle plane, in a hollow, with 4 Se at 2.52, 2.69, 2.73 and 2.85 Å and 3 Zr at 2.99, 3.25 and 3.35 Å. A site of Se is empty, and around it Zr–Zr is 4.02 Å, against 3.79 Å in the perfect sheet. Those two sites are 2.68 Å apart. The sheet bends by 0.5 Å across the cell.", "largest_moments_μB": ["Zr -0.12", "Zr 0.09", "Zr -0.08", "Zr 0.08", "Zr 0.08"], "Bader_charges_e": ["Zr +1.68", "Hf +1.34"], "one_electron_levels_in_the_gap_eV": {"HSE06": ["0.41: up, filled, 44% on Zr, 32% on Hf, 24% on Se", "0.70: up, filled, 48% on Zr, 35% on Se, 17% on Hf", "0.37: down, filled, 44% on Zr, 30% on Hf, 26% on Se", "0.65: down, filled, 45% on Zr, 33% on Se, 22% on Hf"], "r²SCAN+rVV10 with spin–orbit coupling": ["0.22 (×2): filled", "0.48 (×2): filled"]}, "charge_correction_eV": 1.78, "nearest_atoms": ["Zr -0.50 0.97 -1.62", "Hf -0.30 -0.72 0.83", "Se -0.38 2.01 0.80", "Se -2.73 -0.74 1.47", "Se 1.78 1.83 -2.44", "Se -2.91 1.70 -2.13", "Se -0.67 -1.63 -1.67", "Se -0.36 -3.53 1.29", "Zr 1.51 -2.97 -0.67", "Zr -2.64 -2.92 -0.14", "Zr 3.48 0.53 -0.76", "Se 3.18 2.39 1.11", "Se 3.21 -3.74 1.16", "Zr 1.49 3.74 -0.43", "Zr -2.57 3.68 -0.28", "Se 4.98 -0.64 1.08", "Se -0.59 4.74 -1.80", "Zr -4.49 0.40 -0.27"], "next_states_found": [{"higher_by_eV": {"HSE06": 0.04}, "net_spin_μB": 2, "structure": "One Zr lies 1.29 Å along the normal and 0.59 Å sideways from a site of Zr, with 4 Se at 2.57 (×2) and 2.62 (×2) Å, 1 Hf at 3.00 Å and 3 Zr at 3.58, 3.64 and 4.10 Å. From it, that site's other neighbours are 1 Se at 4.22 Å. One Hf lies 1.11 Å along the normal and 1.19 Å sideways from a site of Zr, with 4 Se at 2.53, 2.63, 2.77 and 2.83 Å and 3 Zr at 3.00, 3.26 and 3.29 Å. A site of Se is empty, and around it Zr–Zr is 4.07 Å, against 3.79 Å in the perfect sheet. Those two sites are 2.68 Å apart. The sheet bends by 0.5 Å across the cell."}, {"higher_by_eV": {"HSE06": 0.19}, "net_spin_μB": 0, "structure": "One Hf lies 0.10 Å inwards and 1.39 Å sideways from a site of Se, with 3 Se at 2.57 (×2) and 2.78 Å and 4 Zr at 3.01 (×2), 3.46 and 4.00 Å. The sheet bends by 0.4 Å across the cell."}]}, {"charge": 1, "method": "HSE06", "net_spin_μB": 1, "structure": "One Zr lies 1.27 Å along the normal and 0.54 Å sideways from a site of Zr, with 4 Se at 2.58 (×2), 2.61 and 2.63 Å, 1 Hf at 2.96 Å and 3 Zr at 3.61, 3.67 and 4.06 Å. From it, that site's other neighbours are 1 Se at 4.16 Å. One Hf lies 1.14 Å from the sheet's middle plane, in a hollow, with 4 Se at 2.53, 2.69, 2.74 and 2.87 Å and 3 Zr at 2.96, 3.24 and 3.38 Å. A site of Se is empty, and around it Zr–Zr is 3.99 Å, against 3.79 Å in the perfect sheet. Those two sites are 2.69 Å apart. The sheet bends by 0.5 Å across the cell.", "largest_moments_μB": ["Zr 0.13", "Zr -0.11", "Zr 0.09"], "Bader_charges_e": ["Zr +1.67", "Hf +1.31"], "electrons_spread_over_the_cell": 1, "one_electron_levels_in_the_gap_eV": {"HSE06": ["0.32: up, filled, 43% on Zr, 31% on Hf, 26% on Se", "0.62: up, filled, 45% on Zr, 33% on Se, 22% on Hf", "0.37: down, filled, 44% on Zr, 33% on Hf, 24% on Se", "0.65: down, filled, 46% on Zr, 36% on Se, 18% on Hf"], "r²SCAN+rVV10 with spin–orbit coupling": ["0.14: filled", "0.19: filled", "0.35: filled", "0.40: filled"]}, "charge_correction_eV": 0.51, "nearest_atoms": ["Zr -0.49 0.96 -1.59", "Hf -0.28 -0.71 0.84", "Se -0.39 2.02 0.82", "Se -2.72 -0.73 1.49", "Se 1.78 1.83 -2.42", "Se -2.91 1.69 -2.11", "Se -0.68 -1.64 -1.65", "Se -0.37 -3.54 1.31", "Zr 1.51 -2.97 -0.65", "Zr 3.45 0.52 -0.73", "Zr -2.65 -2.93 -0.11", "Se 3.17 2.40 1.12", "Zr 1.48 3.75 -0.43", "Se 3.20 -3.75 1.18", "Se 4.97 -0.64 1.11", "Zr -2.57 3.69 -0.27", "Se -0.60 4.74 -1.79", "Zr -4.49 0.40 -0.25"], "next_states_found": [{"higher_by_eV": {"HSE06": 0.03}, "net_spin_μB": 1, "structure": "One Hf lies 1.44 Å from the sheet's middle plane, in a hollow, with 3 Se at 2.58 (×2) and 2.74 Å and 4 Zr at 3.00 (×2), 3.30 and 4.04 Å. A site of Se is empty, and around it Zr–Zr is 4.05 (×2) and 4.60 Å, against 3.79 Å in the perfect sheet. The sheet bends by 0.3 Å across the cell."}, {"higher_by_eV": {"HSE06": 0.22}, "net_spin_μB": 3, "structure": "One Hf lies 1.45 Å from the sheet's middle plane, with 3 Se at 2.54, 2.57 and 2.69 Å and 3 Zr at 3.00, 3.07 and 3.22 Å. A site of Se is empty, and around it Zr–Zr is 4.12 (×2) and 4.67 Å, against 3.79 Å in the perfect sheet. The sheet bends by 0.3 Å across the cell."}]}, {"charge": 0, "method": "HSE06", "net_spin_μB": 0, "structure": "One Hf lies 0.14 Å inwards and 1.39 Å sideways from a site of Se, with 3 Se at 2.59 (×2) and 2.74 Å and 4 Zr at 2.98 (×2), 3.27 and 3.81 Å. The sheet bends by 0.3 Å across the cell.", "Bader_charges_e": ["Hf +0.94"], "one_electron_levels_in_the_gap_eV": {"HSE06": ["0.46: filled, 45% on Zr, 33% on Se, 22% on Hf", "0.54: filled, 47% on Zr, 31% on Hf, 22% on Se", "0.84: filled, 46% on Zr, 35% on Se, 19% on Hf"], "r²SCAN+rVV10 with spin–orbit coupling": ["0.26 (×2): filled", "0.42: filled", "0.45: filled"]}, "nearest_atoms": ["Hf 0.00 0.70 1.17", "Se -2.00 2.34 1.28", "Se 2.00 2.34 1.28", "Se 0.00 1.41 -1.47", "Zr 0.00 -2.83 -0.25", "Zr 2.28 0.31 -0.70", "Zr -2.28 0.31 -0.71", "Zr 0.00 3.75 -0.01", "Se 1.87 -3.82 1.36", "Se -1.87 -3.82 1.36", "Se 3.73 -0.69 1.24", "Se -3.73 -0.69 1.23"], "next_states_found": [{"higher_by_eV": {"HSE06": 0.03}, "net_spin_μB": 2, "structure": "One Hf lies 1.43 Å from the sheet's middle plane, in a hollow, with 3 Se at 2.59 (×2) and 2.74 Å and 4 Zr at 3.00 (×2), 3.30 and 4.01 Å. A site of Se is empty, and around it Zr–Zr is 4.04 (×2) and 4.60 Å, against 3.79 Å in the perfect sheet. The sheet bends by 0.3 Å across the cell."}, {"higher_by_eV": {"HSE06": 0.09}, "net_spin_μB": 0, "structure": "One Hf lies 0.47 Å beyond the sheet's outer plane of atoms, with 2 Se at 2.58 Å and 3 Zr at 2.95 (×2) and 3.56 Å. A site of Se is empty, and around it Zr–Zr is 3.57 and 3.94 (×2) Å, against 3.79 Å in the perfect sheet. The sheet bends by 0.4 Å across the cell. Its moments are opposed (a broken-symmetry state), so this isn't a true gap between multiplets."}]}, {"charge": -1, "method": "HSE06", "net_spin_μB": 1, "structure": "One Hf lies 0.49 Å beyond the sheet's outer plane of atoms, with 2 Se at 2.57 Å and 3 Zr at 2.94 (×2) and 3.51 Å. A site of Se is empty, and around it Zr–Zr is 3.56 and 3.91 (×2) Å, against 3.79 Å in the perfect sheet. The sheet bends by 0.3 Å across the cell.", "largest_moments_μB": ["Hf 0.14", "Zr 0.11", "Zr 0.09", "Zr 0.09", "Zr 0.09", "Zr 0.09", "Zr 0.06"], "Bader_charges_e": ["Hf +0.71"], "one_electron_levels_in_the_gap_eV": {"HSE06": ["0.52: up, filled, 47% on Zr, 34% on Se, 19% on Hf", "0.56: up, filled, 47% on Zr, 30% on Hf, 24% on Se", "0.85: up, filled, 53% on Zr, 35% on Se, 12% on Hf", "0.66 (×2): down, filled, 48% on Zr, 28% on Se, 24% on Hf"]}, "charge_correction_eV": 0.31, "nearest_atoms": ["Hf -0.62 -0.36 1.76", "Se -1.19 -2.84 1.39", "Se -3.05 0.39 1.39", "Zr 0.48 -1.78 -0.57", "Zr -1.30 1.30 -0.57", "Zr 2.60 1.50 -0.36", "Zr -3.09 -1.78 -0.29", "Se -1.21 3.40 1.30", "Se 2.34 -2.75 1.30", "Se 2.45 3.50 1.38", "Se 4.26 0.37 1.38", "Se -1.41 -0.82 -2.20", "Se 2.57 -0.71 -1.86", "Se 0.67 2.58 -1.86"]}, {"charge": -2, "method": "HSE06", "net_spin_μB": 0, "structure": "One Hf lies 0.50 Å beyond the sheet's outer plane of atoms, with 2 Se at 2.58 Å and 3 Zr at 2.92 (×2) and 3.47 Å. A site of Se is empty, and around it Zr–Zr is 3.53 and 3.83 (×2) Å, against 3.79 Å in the perfect sheet. The sheet bends by 0.3 Å across the cell.", "Bader_charges_e": ["Hf +0.64"], "one_electron_levels_in_the_gap_eV": {"HSE06": ["0.56: filled, 48% on Zr, 33% on Se, 19% on Hf", "0.65: filled, 49% on Zr, 29% on Hf, 23% on Se", "0.92: filled, 55% on Zr, 34% on Se, 10% on Hf"], "r²SCAN+rVV10 with spin–orbit coupling": ["0.32 (×2): filled", "0.38 (×2): filled", "0.62 (×2): filled"]}, "charge_correction_eV": 1.47, "nearest_atoms": ["Hf -0.62 -0.36 1.79", "Se -3.05 0.41 1.41", "Se -1.17 -2.85 1.41", "Zr 2.53 1.46 -0.31", "Zr 0.48 -1.76 -0.52", "Zr -1.29 1.29 -0.52", "Zr -3.07 -1.78 -0.22", "Se -1.21 3.41 1.32", "Se 2.35 -2.76 1.33", "Se 4.26 0.37 1.41", "Se 2.45 3.50 1.41", "Se -1.42 -0.82 -2.15", "Se 2.59 -0.72 -1.85", "Se 0.67 2.61 -1.86"]}], "lowest_neutral_shapes_of_the_search": [{"method": "r²SCAN+rVV10, roughly, in the small cell", "above_the_lowest_eV": 0.0, "net_spin_μB": 2, "structure": "One Hf lies 1.46 Å from the sheet's middle plane, in a hollow, with 3 Se at 2.57 (×2) and 2.72 Å and 4 Zr at 3.00 (×2), 3.24 and 4.06 Å. A site of Se is empty, and around it Zr–Zr is 4.05, 4.09 and 4.65 Å, against 3.79 Å in the perfect sheet."}, {"method": "r²SCAN+rVV10, roughly, in the small cell", "above_the_lowest_eV": 0.03, "net_spin_μB": 0, "structure": "One Hf lies 1.45 Å from the sheet's middle plane, in a hollow, with 3 Se at 2.59 (×2) and 2.74 Å and 4 Zr at 2.98 (×2), 3.23 and 3.80 Å. A site of Se is empty, and around it Zr–Zr is 3.85, 3.93 and 4.55 Å, against 3.79 Å in the perfect sheet."}, {"method": "r²SCAN+rVV10, roughly, in the small cell", "above_the_lowest_eV": 0.08, "net_spin_μB": 0, "structure": "One Hf lies 0.52 Å beyond the sheet's outer plane of atoms, with 2 Se at 2.58 Å and 3 Zr at 2.93, 2.95 and 3.56 Å. A site of Se is empty, and around it Zr–Zr is 3.55 and 3.94 (×2) Å, against 3.79 Å in the perfect sheet."}, {"method": "r²SCAN+rVV10, roughly, in the small cell", "above_the_lowest_eV": 0.16, "net_spin_μB": 0, "structure": "One Se lies 0.21 Å beyond the sheet's outer plane of atoms, with 1 Hf at 2.58 Å and 3 Zr at 2.77, 2.87 and 2.99 Å. One Hf lies 0.44 Å outwards and 1.29 Å sideways from a site of Se, with 3 Se at 2.58 and 2.63 (×2) Å and 4 Zr at 2.95 (×2), 3.71 and 3.76 Å. A site of Se is empty, and around it Zr–Zr is 4.06, 4.31 and 4.35 Å, against 3.79 Å in the perfect sheet. Those two sites are 3.79 Å apart, in one plane of atoms. The sheet bends by 0.2 Å across the cell."}], "run_times": ["r²SCAN+rVV10 single point in our DFT code (36 atoms): 15 s on 4 vCPUs (AMD EPYC).", "r²SCAN+rVV10 rough relaxations of the search, up to eight in turn, in our DFT code, 23 runs (36 atoms): 45 to 3,749 s each on 4 vCPUs (AMD EPYC 9755).", "relaxations with a learned potential, and not DFT (36 atoms): 3 s on one shared H100.", "r²SCAN+rVV10 single point in our DFT code, 6 runs (108 atoms): 42 to 293 s each on 16 vCPUs (AMD EPYC, AMD EPYC 9755).", "r²SCAN+rVV10 relaxation in our DFT code, 25 runs (108 atoms): 209 to 1,452 s each on 16 vCPUs (AMD EPYC 9755).", "HSE06 single point in our DFT code (108 atoms): 16 s on one H200.", "HSE06 relaxation in our DFT code, 20 runs (108 atoms): 15 to 57 s each on one H100.", "HSE06 search for a lower electronic state in our DFT code, 7 runs (108 atoms): 45 to 181 s each on one H100.", "r²SCAN+rVV10 search for a lower electronic state in our DFT code, 6 runs (108 atoms): 751 to 3,696 s each on 16 vCPUs (AMD EPYC 9755).", "screened hybrid single point in our DFT code (108 atoms): 32 s on one H200.", "screened hybrid single point with a search for a lower electronic state in our DFT code, 5 runs (108 atoms): 62 to 289 s each on one H100.", "rev-vdW-DF2 single point in our DFT code (108 atoms): 57 s on 16 vCPUs (AMD EPYC).", "rev-vdW-DF2 relaxation with a search for a lower electronic state in our DFT code, 5 runs (108 atoms): 166 to 1,034 s each on 16 vCPUs (AMD EPYC 9755).", "r²SCAN+rVV10 spin–orbit single point in our DFT code (108 atoms): 15 s on one H200.", "r²SCAN+rVV10 spin–orbit single point with a search for a lower electronic state in our DFT code, 4 runs (108 atoms): 31 to 203 s each on one H100.", "r²SCAN+rVV10 single point in our DFT code (192 atoms): 14 s on one H200.", "r²SCAN+rVV10 relaxation in our DFT code, 4 runs (192 atoms): 25 to 44 s each on one H100."]}